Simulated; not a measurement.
{"formula": "MnGeAs2", "space_group": "I-42d", "property": "the gap and the moments in a hybrid functional", "method": {"name": "a hybrid functional, starting from the crystal as relaxed in r²SCAN", "program": "dft", "settings": {"hybrid": "B3LYP"}, "run_in": "B3LYP", "as_run": ["The DFT code calculated the crystal as relaxed in r²SCAN, with no atom moved and in its magnetic order, in B3LYP, which has 20% exact exchange at every range, with parameters fitted to molecules."], "in_general": "Bands and any moments are made self-consistent in the hybrid from the ground state's magnetic order, with atoms held and without spin–orbit coupling. The less a crystal screens, the more exact exchange it needs. In our tests against 125 nonmagnetic solids' measured gaps, HSE06 was mostly nearer where PBE0 gave under 5 eV, which averaged 0.5 too wide. PBE0 was nearer above. Beyond 6.5 eV both fell short. The DFT code gives the levels and the moments, and our own scripts find the band edges among them."}, "notes": ["The DFT code calculated the crystal as relaxed in r²SCAN, with no atom moved and in its magnetic order, in B3LYP, which has 20% exact exchange at every range, with parameters fitted to molecules."], "values": {"band_gap_by_B3LYP_in_eV": 1.99}, "structure": {"cell": {"a": 5.823, "c": 11.066}, "sites": [["Mn", "4a", 0, 0, 0], ["Ge", "4b", 0, 0, 0.5], ["As", "8d", 0.2619, 0.25, 0.125]], "relaxed_in": "r²SCAN", "starting_structure": "a calculated one from the Alexandria database"}, "notes_on_the_results": {"notes": ["Band gap (B3LYP): 1.99 eV, indirect, from Γ to the zone-boundary point k = (0, 0, 1). The least direct gap is 2.14 eV, at Γ. r²SCAN's own gap is 1.08 eV, and its least direct gap is 1.41 eV. Here k is in the reciprocal axes of the conventional cell.", "Moments in B3LYP: Mn 4.17 (4.09 before) μB, with a net moment of 0.00 μB per formula unit."]}, "run_times": {"this_calculation": ["B3LYP single point with band energies (8 atoms, 75 k-points, bands at 6 k-points, spin-polarised): 2.4 min on 16 vCPUs (Intel Xeon)."]}}